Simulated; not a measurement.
{"formula": "C7H6CuN5", "space_group": "P2_1", "property": "effective masses", "method": {"name": "r²SCAN+rVV10 without spin–orbit coupling or phonons, as the bare bands' conductivity masses, averaged over each edge's carriers at 300 K", "program": "The DFT code and BoltzTraP2 26.3.1"}, "notes": ["A carrier's mass is the harmonic mean over directions.", "The distance to the next band is the least at one k-point, among the states within 0.1 eV of the edge.", "Values are capped at 50 mₑ. A heavier mass is only rough, and the interpolation's noise can make it far too light.", "Coordinates of k are in the reciprocal axes of the conventional cell.", "The remaining notes are on the crystal's structure and ground state.", "The gap in r²SCAN+rVV10 is typically 20 to 30% too narrow, by our tests."], "caution": "Some of these results are doubtful; see the notes after them.", "values": {"electron_mass_mₑ": 9.7, "electron_masses_by_direction_mₑ": {"along b": 4.0, "at 6° from a": 25, "at 6° from the normal to the ab plane": "over 50"}, "electron_mass_within_layers_mₑ": 7.2, "electron_density_of_states_mass_mₑ": 12, "effective_density_of_conduction_states_at_300_K_per_cm3": 1.1e+21, "conduction_bottom_at": "near k = (0.5, 0.4, −0.5)", "distance_to_the_next_conduction_band_eV": 0.0, "hole_mass_mₑ": 11, "hole_masses_by_direction_mₑ": {"along b": 3.9, "at 8° from a": "over 50", "at 8° from the normal to the ab plane": "over 50"}, "hole_mass_within_layers_mₑ": 7.6, "hole_density_of_states_mass_mₑ": 19, "effective_density_of_valence_states_at_300_K_per_cm3": 2.1e+21, "valence_top_at": "near k = (0.08, 0.39, 0.08)", "distance_to_the_next_valence_band_eV": 0.0}, "structure": {"cell": {"a": 8.16, "b": 5.652, "c": 9.114, "beta": 113.54}, "sites": [["Cu", "2a", 0.0972, -0.0012, 0.1234], ["C", "2a", 0.1362, 0.3937, 0.3583], ["C", "2a", 0.2096, 0.2421, 0.5048], ["C", "2a", 0.2668, 0.5325, 0.7291], ["C", "2a", 0.3336, 0.3814, 0.6456], ["C", "2a", 0.3837, 0.6749, 0.8492], ["C", "2a", 0.4349, 0.1603, 0.116], ["C", "2a", 0.4825, 0.8738, 0.3086], ["N", "2a", 0.0161, 0.5008, 0.1136], ["N", "2a", 0.0572, 0.6921, 0.2048], ["N", "2a", 0.0653, 0.3092, 0.2084], ["N", "2a", 0.1324, 0.6296, 0.3592], ["N", "2a", 0.3679, 0.0089, 0.1914], ["H", "2a", 0.0984, 0.1742, 0.5311], ["H", "2a", 0.1248, 0.5375, 0.7011], ["H", "2a", 0.2759, 0.0885, 0.4801], ["H", "2a", 0.3348, 0.7943, 0.9156], ["H", "2a", 0.3379, 0.2691, 0.0237], ["H", "2a", 0.4229, 0.756, 0.3679]], "relaxed_in": "r²SCAN+rVV10", "starting_structure": "a measured one from the Crystallography Open Database"}, "ground_state": {"method": "r²SCAN+rVV10", "program": "dft", "energy_above_hull_meV_per_atom": 249, "magnetic_order": "none"}, "notes_on_the_results": {"notes": ["Electrons, whose edge lies at a point near k = (0.5, 0.4, −0.5): 3.95 mₑ along b, 25.3 at 6° from a and 59 at 6° from the normal to the ab plane, with a harmonic mean of 9.70. Within the layers the mass runs from 3.95 mₑ along b to 41.1 along [101], with a harmonic mean of 7.22. Their density-of-states mass, with all bands and valleys, is 12.1 mₑ. At the edge's own wavevector, the next band lies 0.07 eV higher. Among the states within 0.1 eV of the edge, that vertical distance falls to zero.", "Holes, whose edge lies at a point near k = (0.08, 0.39, 0.08): 3.87 mₑ along b, 160 at 8° from a and 520 at 8° from the normal to the ab plane, with a harmonic mean of 11.2. Within the layers the mass runs from 3.87 mₑ along b to 290 along [101], with a harmonic mean of 7.63, or 7.18 with the heavier counted as 50. Their density-of-states mass, with all bands and valleys, is 19.0 mₑ. At the edge's own wavevector, the next band lies 0.10 eV lower. Among the states within 0.1 eV of the edge, that vertical distance falls to zero.", "A check of the slopes at some points suggests that the interpolation makes the electrons about 8% too heavy."], "on_the_method": {"known_error": "We have no test on bands as narrow as its electrons' and holes', whose masses depend strongly on the functional, and whose real carriers often hop as small polarons."}}, "run_times": {"this_property": ["r²SCAN+rVV10 single point with band energies, 7 runs (38 atoms, 24 k-points): from 6 s (bands at 2 k-points) to 55 s (bands at 320 k-points) on 16 vCPUs (AMD EPYC), summing to 4.1 min.", "BoltzTraP2, band interpolation and Boltzmann transport (38 atoms, 9 bands, 796 irreducible k-points): 22 s on 4 vCPUs (AMD EPYC).", "Together these used 67 vCPU-minutes."]}}